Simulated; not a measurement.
{"formula": "Y8Pd2Zn", "space_group": "C2/m", "property": "magnetic ordering temperature, exchange couplings and magnons", "method": {"name": "r²SCAN linear response, with a classical Monte Carlo", "program": "The DFT code and UppASD 6.0.2"}, "notes": ["The spins are turned slightly, with all the electrons free to relax, and the energy is mapped on E = −Σ J e·e over pairs of unit vectors, so a positive J favours parallel spins.", "The response is on a k-mesh of 384 points, with 122 empty bands and a smearing of 0.1 eV.", "The model leaves out anisotropy, which can hold a collinear order against a small gain.", "The Curie–Weiss temperature is much rougher than an ordering temperature, and can have the wrong sign where couplings compete.", "A coupling's neighbours are the number of such pairs that an atom of its first site has, on average.", "An element's sites are numbered as they come in the structure."], "caution": "Some of these results are doubtful; see the notes after them.", "values": {"curie_temperature_K": null, "mean_field_temperature_K": null, "curie_weiss_temperature_K": 26, "model_keeps_the_order": false, "magnon_bandwidth_meV": null, "mean_spins_with_what_they_induce_μB": {"Y1": 0.22}, "chief_couplings": [{"pair": "Y1–Y1", "distance_Å": 3.47, "neighbours": 1, "J_meV": 7.41}, {"pair": "Y1–Y1", "distance_Å": 5.14, "neighbours": 2, "J_meV": 0.39}, {"pair": "Y1–Y1", "distance_Å": 6.02, "neighbours": 2, "J_meV": 0.34}, {"pair": "Y1–Y1", "distance_Å": 6.18, "neighbours": 1, "J_meV": -0.98}, {"pair": "Y1–Y1", "distance_Å": 6.2, "neighbours": 2, "J_meV": 0.76}, {"pair": "Y1–Y1", "distance_Å": 6.82, "neighbours": 2, "J_meV": -0.95}, {"pair": "Y1–Y1", "distance_Å": 12.55, "neighbours": 2, "J_meV": -0.56}, {"pair": "Y1–Y1", "distance_Å": 12.55, "neighbours": 1, "J_meV": 0.01}]}, "structure": {"cell": {"a": 17.696, "b": 5.137, "c": 6.819, "beta": 106.4}, "sites": [["Y", "4i", 0.0924, 0, 0.4584], ["Y", "4i", 0.171, 0, 0.9802], ["Y", "4i", 0.3, 0, 0.6764], ["Y", "4i", 0.4649, 0, 0.2144], ["Pd", "4i", 0.3148, 0, 0.279], ["Zn", "2a", 0, 0, 0]], "relaxed_in": "r²SCAN", "starting_structure": "a calculated one from the Alexandria database"}, "ground_state": {"method": "r²SCAN", "program": "dft", "energy_above_hull_meV_per_atom": 45, "magnetic_order": "ferromagnetic"}, "notes_on_the_results": {"notes": ["No d or f shell in it has a moment of over 0.25 μB, so the model takes the atoms with the largest moments for its spins. Such moments needn't act as rigid spins, so its temperatures may be far off.", "In this calculation it is a metal.", "All of one atom's couplings add up to: Y1 +6.72 meV. The model fades them out between 7 and 14 Å, and each sum is of the faded ones, though the chief couplings are given whole.", "Cooled in UppASD, the model ends in another collinear order, 3.0 meV per spin below this order. That gain is 47.0% of the cooled state's energy. In that state the Y1–Y1 pairs at 6.18 Å that are parallel in this order have a mean cosine of −1.00, and the Y1–Y1 pairs at 6.82 Å that are parallel in this order have a mean cosine of −1.00.", "In a classical Monte Carlo (UppASD) the cooled state orders at 21 K, against 49 K in mean field. Since that state isn't the collinear order that was calculated, neither of its temperatures is given as a value. Couplings from small turns may not hold so far from the calculated order, so they suggest only that turning some spins would lower it. Moments this small change their size as they turn, which the model leaves out, so the temperatures may be wrong by a factor of two or more.", "The remaining notes are on the crystal's structure and ground state.", "DFT often gives a metal weak moments that the real one lacks, so this one's may not be real."]}, "run_times": {"this_property": ["r²SCAN single point (11 atoms, 64 k-points, spin-polarised, light settings): 31 s on 4 vCPUs (AMD EPYC).", "r²SCAN single point with exchange couplings (11 atoms, 384 k-points, spin-polarised): 38 min on 16 vCPUs (AMD EPYC).", "UppASD, classical Heisenberg Monte Carlo temperature scan with the model's ground state (2 spins and 74 couplings per cell, supercells of some thousands of spins): 41 s on 16 vCPUs (AMD EPYC).", "Together these used 10 vCPU-hours."]}}